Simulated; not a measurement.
{"formula": "Sr2ZnMoO6", "space_group": "I4/m", "property": "point defect", "of": {"defect": "F on O's site", "site": ["O", "8h", 0.2189, 0.302, 0]}, "method": {"name": "HSE06 supercell at one k-point, with the atoms held where r²SCAN left them after a search in PBEsol, and corrected for its size", "program": "VASP 6.6.1, with our DFT code for the band gap and the permittivities, and pydefect 0.10.1 for the correction"}, "notes": ["Charges from +1 to −1 were calculated, in a supercell of 60 atoms whose images lie 9.7 Å apart. There, at one mean-value k-point, away from Γ, VASP relaxed eleven defect structures with PBEsol, and then, with r²SCAN, the best at each charge that the defect held. A relaxation stops, often at its first step in the second functional, once it is predicted to gain under 4 meV more in the first or 8 meV in the second, and that gain is counted. One that runs out of steps may have up to 50 meV left. The size correction (after Kumagai and Oba) uses a static permittivity of 30 to 37 by axis. Of two sites it is on the one that is lowest at a charge of +1, by 0.04 eV in PBEsol. Its other charges were started only there, and on another site its levels may differ.", "Only the nearest neighbours are listed, so longer bonds may be left out.", "In such a compound of Mo, HSE06's gap may be too wide as well as too narrow, and the levels' depths err with it.", "The remaining notes are on the crystal's structure and ground state.", "The gap in r²SCAN is typically 20 to 30% too narrow, by our tests."], "caution": "Some of these results are doubtful; see the notes after them.", "structure": {"cell": {"a": 5.562, "c": 8.019}, "sites": [["Sr", "4d", 0, 0.5, 0.25], ["Zn", "2a", 0, 0, 0], ["Mo", "2b", 0, 0, 0.5], ["O", "4e", 0, 0, 0.2607], ["O", "8h", 0.2189, 0.302, 0]], "relaxed_in": "r²SCAN", "starting_structure": "a measured one from the Crystallography Open Database"}, "values": {"host_band_gap_eV": 3.64, "stable_charges": [1, 0], "further_charges_may_be_stable": true, "transition_levels": [{"charges": "+1/0", "above_valence_band_eV": 3.34, "below_conduction_band_eV": 0.31}]}, "ground_state": {"method": "r²SCAN", "program": "our DFT code", "energy_above_hull_meV_per_atom": 3, "magnetic_order": "none"}, "notes_on_the_results": {"notes": ["VASP then ran HSE06 on two of the defect's structures and on the perfect cell, with the atoms held. Those are the states that were stable in r²SCAN or might become so, and the hybrid hasn't tested any other charge. The valence-band top is the perfect cell's highest level, moved by r²SCAN's step from its k-point to the true top, and the gap of 3.6 eV is HSE06's by our DFT code.", "As the Fermi level rises through the gap, the defect's charge goes from +1 to 0. (+1/0) lies 3.34 eV above the valence-band top and 0.31 eV below the conduction-band bottom. No negative state was found to be stable in the gap (but no starting structure put a second electron into the first one's distortion).", "Counting from the valence-band top, the study from r²SCAN's energies, in the same gap, has (+1/0) at 3.04 eV. That study's energy at a charge of 0 isn't plain r²SCAN's, whose self-interaction tends to spread a carrier. The trapped electron's energy is taken from its orbital, as calculated in the same structure without that carrier.", "At a charge of +1, it has 1 Zn at 2.13 Å, 1 Mo at 2.21 Å and 2 Sr at 2.57 Å, where O had 1 Mo at 1.91 Å, 1 Zn at 2.07 Å and 2 Sr at 2.59 Å. At a charge of 0, with one unpaired electron and 82% of the atoms' spin on one Mo, it has 1 Zn at 2.13 Å, 1 Mo at 2.23 Å and 4 Sr at 2.56 to 3.08 Å, where O had 1 Mo at 1.91 Å, 1 Zn at 2.07 Å and 4 Sr at 2.59 to 3.05 Å.", "With self-interaction taken out, the study in r²SCAN traps an electron 0.61 eV from the conduction-band bottom, at a charge of 0. Methods can differ by half an eV or more on such a carrier, even on one structure.", "At a charge of −1 the extra electrons spread widely from each of the search's usual starting structures that settled in PBEsol, whose conduction band lies too low. So four distorted starting structures were relaxed again at a k-point where that band lies 0.05 eV higher. None gave a settled structure with those electrons localised in the gap. A DX centre isn't ruled out."], "on_the_method": {"known_error": "Twenty donors' levels were 0.13 eV from measured ones on average, but the eight deeper than 0.1 eV were 0.3 off and the worst 1.2."}}, "run_times": {"this_property": ["Our DFT code, r²SCAN single point (10 atoms, 4×4×4 k-mesh): 12 s on 4 vCPUs (AMD EPYC 7R43).", "Our DFT code, HSE06 single point with band energies (10 atoms, 4×4×4 k-mesh, bands at 4 k-points): 35 s on 16 vCPUs (AMD EPYC).", "Our DFT code, r²SCAN single point with band energies (10 atoms, 6×6×6 k-mesh, bands at 4 k-points): 8 s on 4 vCPUs (AMD EPYC).", "Our DFT code, r²SCAN DFPT Γ-point phonons, permittivity and Born charges with their ground state (10 atoms, 5×5×5 k-mesh, further k-points of its own for the field's response): 21 s on 16 vCPUs (AMD EPYC).", "pydefect, finite-size charge corrections, 14 runs: 2 to 4 s each on 4 vCPUs (AMD EPYC), summing to 39 s.", "Its runs, timed or not, include those on the perfect crystal, and the semilocal search for the defect's structures."]}}